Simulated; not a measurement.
{"formula": "AuRu(PO4)2", "space_group": "P-1", "property": "dielectric response", "method": {"name": "r²SCAN finite displacements for the vibrations and the Born charges, by forces and Berry phases, and HSE06 perturbation theory for the electronic permittivity, at 0 K, in its magnetic order", "program": "dft", "known_error": "In our tests of this method on magnetic insulators in which HSE06 gave a value, most of them with a U, the electronic permittivity was typically 5% from the measured one (12 crystals, whose mean errors reached 10%), and the static one typically 7% (15, many measured at room temperature, whose mean errors reached 21%), but no tested crystal had a moment on a 4d or 5d metal."}, "notes": ["Perturbation theory here doesn't take r²SCAN with spin, so the electronic permittivity is HSE06's, on the same structure.", "The indices and the reflectance, at normal incidence, hold well below the gap and above the vibrations, and the polarisability is by Clausius and Mossotti's relation. A single permittivity is a mean over directions, and the single index and the reflectance follow from the mean electronic permittivity. The principal indices are listed lowest first, and the birefringence is their spread.", "Tensors have x along a and y in the plane of a and b, and a Born tensor is that of the atom at its site's listed position, with a row for each direction of the field. An element's sites are numbered in the structure's order.", "The listed frequencies are harmonic, at Γ and transverse, with each degenerate set given once. Stability away from Γ wasn't calculated.", "The values leave out spin–orbit coupling.", "The remaining notes are on the crystal's structure and ground state.", "The magnetic orders were compared without spin–orbit coupling, which is strong on Ru, and can change which is lowest.", "r²SCAN can choose the wrong magnetic order, or give one to a crystal that really has none."], "caution": "Some of these results are doubtful; see the notes after them.", "structure": {"cell": {"a": 4.694, "b": 4.998, "c": 7.328, "alpha": 81.32, "beta": 87, "gamma": 64.5}, "sites": [["Au", "1a", 0, 0, 0], ["Ru", "1b", 0, 0, 0.5], ["P", "2i", 0.3524, 0.3135, 0.712], ["O", "2i", 0.2253, 0.2243, 0.5542], ["O", "2i", 0.2278, 0.2586, 0.9016], ["O", "2i", 0.2771, 0.8756, 0.2825], ["O", "2i", 0.2886, 0.6448, 0.6674]], "relaxed_in": "r²SCAN", "starting_structure": "a calculated one from the Alexandria database"}, "values": {"static_permittivity": 9.02, "electronic_permittivity": 4.43, "ionic_permittivity": 4.59, "refractive_index": 2.1, "principal_refractive_indices": [1.945, 2.107, 2.249], "birefringence": 0.304, "reflectance_below_the_gap": 0.126, "electronic_polarisability_Å3_per_formula_unit": 19.5, "static_permittivity_tensor": [[9.55, 0.21, 1.54], [0.21, 8.41, -0.22], [1.54, -0.22, 9.09]], "electronic_permittivity_tensor": [[4.34, 0.27, 0.22], [0.27, 3.95, -0.08], [0.22, -0.08, 4.99]], "born_charges_e": [{"site": "Au", "mean": 2.45, "tensor": [[2.29, 0.68, 0.15], [0.78, 1.05, -0.19], [0.46, -0.71, 4.0]]}, {"site": "Ru", "mean": 4.47, "tensor": [[5.6, 1.12, -0.75], [0.2, 5.58, -0.47], [1.17, 0.5, 2.22]]}, {"site": "P", "mean": 4.78, "tensor": [[5.33, -0.47, 0.54], [0.69, 5.35, -0.07], [0.09, -0.39, 3.65]]}, {"site": "O1", "mean": -2.39, "tensor": [[-3.19, -1.38, -1.46], [-1.41, -1.99, -0.91], [-1.25, -0.63, -2.0]]}, {"site": "O2", "mean": -1.77, "tensor": [[-1.89, -0.21, 0.86], [-0.57, -1.13, 0.45], [0.96, 0.21, -2.29]]}, {"site": "O3", "mean": -1.88, "tensor": [[-2.96, 1.2, 0.52], [0.78, -1.52, -0.34], [-0.33, 0.05, -1.18]]}, {"site": "O4", "mean": -2.19, "tensor": [[-1.24, -0.05, -0.16], [0.02, -4.04, 1.2], [-0.29, 0.85, -1.29]]}], "infrared_active_frequencies_cm-1": [82, 113, 147, 181, 235, 282, 299, 338, 403, 478, 494, 511, 559, 659, 849, 965, 999, 1075], "permittivity_that_each_adds": [0.01, 0.23, 0.75, 0.13, 0.03, 0.07, 0.62, 0.51, 0.27, 0.1, 0.26, 0.1, 0.04, 0.05, 0.47, 0.6, 0.16, 0.19], "other_optical_frequencies_cm-1": [141, 171, 210, 261, 283, 356, 438, 459, 501, 542, 627, 883, 958, 1025, 1125], "highest_polar_longitudinal_frequency_cm-1": 1186}, "ground_state": {"method": "r²SCAN", "program": "dft", "energy_above_hull_meV_per_atom": 60, "magnetic_order": "antiferromagnetic"}, "notes_on_the_results": {"notes": ["Of the 4.59 that the ions add to the mean permittivity, 0.75 comes from the vibration at 147 cm⁻¹ (kinetic energy 51% Au, 28% O and 15% Ru), 0.62 from that at 299 cm⁻¹ (49% Ru and 47% O) and 0.60 from that at 965 cm⁻¹ (64% O and 36% P). The lowest vibration that adds 0.1 or more is at 113 cm⁻¹ (50% Au, 26% Ru and 19% O), and adds 0.23. The polar vibrations' mean frequency, weighted by what each adds and taken over inverse squares, is 247 cm⁻¹.", "The lowest optical vibration's kinetic energy is 55% Au, 19% O and 19% Ru, and the highest one's 60% O and 40% P.", "Where the gap without exact exchange is narrow or closed, as it is here, HSE06's electronic permittivity can be far off.", "Whether it has a gap depends on its magnetic state, since it is a metal in at least one other that was tried.", "The structure's symmetry forbids piezoelectricity.", "For comparison, the crystal was relaxed again and calculated wholly in PBEsol, with a U of 2.5 eV on Au and 3.5 eV on Ru. Its volume there is 1.1% smaller. Its gap on the k-mesh is then 0.70 eV. That gives a mean electronic permittivity of 6.30 and a static one of 10.4, with the lowest vibration at 81 cm⁻¹. That relaxation, and any run in PBEsol with phonons or Berry phases, count in this record's times, but not in its values.", "The remaining notes are on the crystal's structure and ground state.", "The crystal's relaxation began in space group C2/m with 12 atoms in the primitive cell, and didn't keep that symmetry.", "Against the structure on which the magnetic orders were first compared, the lowest one's relaxation strains the crystal by up to 7.1% and shifts atoms by up to 0.40 Å.", "Without a U, the gap in r²SCAN of a compound with moments on an open d shell can be several times too narrow."]}, "run_times": {"this_property": ["r²SCAN finite-difference Γ-point phonons with their ground state (24 atoms, 144 k-points, spin-polarised): 10 min on 16 vCPUs (AMD EPYC).", "r²SCAN single point with Berry-phase polarisation, 37 runs (24 atoms, 200 k-points, spin-polarised): 34 s to 2.6 min each on 16 vCPUs, summing to 63 min.", "HSE06 single point (24 atoms, 32 k-points, spin-polarised): 73 s on 16 vCPUs (Intel Xeon).", "HSE06 DFPT permittivity and Born charges with their ground state (24 atoms, 32 k-points, further k-points of its own for the field's response, spin-polarised): 15 min on 32 vCPUs (Intel Xeon).", "PBEsol+U single point, 4 runs (24 atoms, spin-polarised): from 12 s (18 k-points, light settings) to 31 s (32 k-points) on 4 vCPUs (Intel Xeon), summing to 77 s.", "PBEsol+U single point, 2 runs (24 atoms, 144 k-points, spin-polarised): 37 to 41 s each on 16 vCPUs (Intel Xeon).", "PBEsol+U search for the lowest filling of the orbitals, 2 runs (24 atoms, 12 k-points, spin-polarised, light settings): 11 to 80 s each on 4 vCPUs (Intel Xeon).", "PBEsol+U relaxation (24 atoms, 60 k-points, spin-polarised, 8 steps): 15 s on 16 vCPUs (AMD EPYC).", "PBEsol+U single point with band energies, 3 runs (24 atoms, 144 k-points, spin-polarised): from 29 s (bands at 250 k-points) to 52 s (bands at 15 k-points) on 16 vCPUs, summing to 1.9 min.", "PBEsol+U DFPT Γ-point phonons, permittivity and Born charges with their ground state (24 atoms, 84 k-points, further k-points of its own for the field's response, spin-polarised): 7.4 min on 16 vCPUs (Intel Xeon).", "Together these used 31 vCPU-hours."]}}